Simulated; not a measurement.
{"formula": "RbErS2", "space_group": "R-3m", "property": "Seebeck coefficient against doping and temperature", "of": {"carriers": "holes"}, "method": {"name": "Boltzmann equation at a constant relaxation time, on r²SCAN's bands with spin–orbit coupling and without rVV10", "program": "VASP 6.6.1 and BoltzTraP2 26.3.1", "known_error": "In our only tests with gaps over 1 eV in r²SCAN, on three oxides and TiCoSb, whose gaps reach 2.2 eV, it fell short of all 14 measured coefficients, typically by a third."}, "notes": ["The bands are VASP's, with its own PAW files, since our DFT code can't give spin–orbit coupling with the PAW files that we made to hold 4f in the core. So their gap without the coupling can differ from the ground state's.", "BoltzTraP2 interpolated the bands from 231 k-points that symmetry leaves distinct, and misses further points near the edges by about 1 meV.", "Each mass is that of one parabolic band with as many holes and the same conductivity or Seebeck coefficient.", "The values without an axis are for grains of all orientations side by side.", "While one sign of carrier conducts, the coefficient depends on how the relaxation time changes with energy, and not on its length. The second set of values has scattering in proportion to the density of states, which in doped crystals missed measurements by more, nearly always falling short, and sometimes had the wrong sign.", "Doping only moves the Fermi level in the static crystal's bands, which is crude at 10²¹ per cm³. Phonon drag and polarons are left out, and whether the crystal can be so doped or so heated isn't calculated.", "The remaining notes are on the crystal's structure and ground state.", "Er is calculated as trivalent, with its 4f electrons held in the core, so their moment and levels are left out. Its PAW file is pslibrary's, regenerated with an added f projector that was set by agreement with VASP.", "The gap in r²SCAN+rVV10 is usually too narrow, but the 4f levels that are left out, above all Pr's and Tb's, can really lie inside a wide gap, and make the real one narrower still."], "caution": "Some of these results are doubtful; see the notes after them.", "structure": {"cell": {"a": 3.998, "c": 22.811}, "sites": [["Rb", "3a", 0, 0, 0], ["Er", "3b", 0, 0, 0.5], ["S", "6c", 0, 0, 0.2307]], "relaxed_in": "r²SCAN+rVV10", "starting_structure": "a measured one from the Crystallography Open Database"}, "values": {"net_doping_per_cm3": [1e+18, 1e+19, 1e+20, 1e+21], "seebeck_coefficient_microvolt_per_K": {"300 K": [502, 310, 154, 47], "600 K": [633, 436, 250, 101], "900 K": [708, 511, 318, 154]}, "seebeck_coefficient_with_scattering_by_density_of_states_microvolt_per_K": {"300 K": [410, 219, 71, 13], "600 K": [533, 336, 157, 32], "900 K": [607, 409, 219, 64]}, "seebeck_coefficient_by_axis_microvolt_per_K": {"a": {"300 K": [504, 312, 157, 46], "600 K": [634, 437, 250, 96], "900 K": [706, 508, 314, 148]}, "c": {"300 K": [481, 287, 118, 81], "600 K": [621, 425, 248, 192], "900 K": [755, 557, 371, 231]}}, "conductivity_over_relaxation_time_1e18_per_ohm_m_s": {"300 K": [0.032, 0.31, 2.7, 21], "600 K": [0.025, 0.25, 2.4, 18], "900 K": [0.02, 0.2, 2.0, 16]}, "conductivity_over_relaxation_time_by_axis_1e18_per_ohm_m_s": {"a": {"300 K": [0.045, 0.44, 3.9, 30], "600 K": [0.036, 0.35, 3.4, 26], "900 K": [0.029, 0.29, 2.8, 22]}, "c": {"300 K": [0.0063, 0.061, 0.47, 1.9], "600 K": [0.0039, 0.039, 0.35, 2.8], "900 K": [0.0035, 0.035, 0.34, 3.4]}}, "fermi_level_below_the_valence_band_top_eV": {"300 K": [-0.08, -0.02, 0.06, 0.22], "600 K": [-0.24, -0.12, 0.01, 0.2], "900 K": [-0.43, -0.25, -0.07, 0.16]}, "conductivity_mass_in_electron_masses": {"300 K": [0.88, 0.9, 1.0, 1.4], "600 K": [1.1, 1.1, 1.2, 1.5], "900 K": [1.4, 1.4, 1.4, 1.7]}, "seebeck_mass_in_electron_masses": {"300 K": [1.1, 1.1, 1.4, 1.6], "600 K": [1.5, 1.5, 1.6, 1.8], "900 K": [1.8, 1.8, 1.8, 2.1]}, "highest_power_factor_over_relaxation_time_1e10_W_per_m_K2_s": {"300 K": 7.8, "600 K": 20, "900 K": 38}, "doping_at_that_power_factor_per_cm3": {"300 K": 3e+20, "600 K": 5e+20, "900 K": 1e+21}, "seebeck_coefficient_at_that_power_factor_microvolt_per_K": {"300 K": 102, "600 K": 142, "900 K": 154}, "gap_of_these_bands_eV": 2.63}, "ground_state": {"method": "r²SCAN+rVV10", "program": "our DFT code", "energy_above_hull_meV_per_atom": 0, "magnetic_order_without_4f_moments": "none"}, "notes_on_the_results": {"notes": ["The bands have a gap of 2.63 eV, against a gap of 2.69 eV without spin–orbit coupling. The 4f electrons of Er are held in the core. That leaves out their moments, which would scatter the carriers, and their levels, which may lie in the gap and trap them.", "Within 0.3 eV of their top, the valence bands have maxima at Γ (one valley) and at Γ (one valley, 0.09 eV lower).", "The highest power factor is sought among the dopings of 10¹⁷ to 10²¹ per cm³ that give the coefficient the carriers' own sign, and leave the Fermi level within 0.5 eV of the gap. At 900 K it is still rising at one of those limits."]}, "run_times": {"this_property": ["VASP, r²SCAN single point, 2 runs (4 atoms): 17 s (49 k-points, light settings) and 43 s (242 k-points) on 4 vCPUs (AMD EPYC).", "VASP, r²SCAN single point with band energies (4 atoms, 100 k-points, bands at 136 k-points): 2.0 min on 4 vCPUs (AMD EPYC).", "VASP, r²SCAN+SOC single point with band energies, 3 runs (4 atoms, 100 k-points): from 6.8 min (bands at 50 k-points) to 20 min (bands at 133 k-points) on 4 vCPUs (AMD EPYC), summing to 36 min.", "BoltzTraP2, band interpolation and Boltzmann transport (4 atoms, 4 bands, 231 irreducible k-points): 4 s on 4 vCPUs (AMD EPYC).", "BoltzTraP2, band interpolation and search for valleys (4 atoms, 4 bands, 231 irreducible k-points): 4 s on 4 vCPUs (AMD EPYC).", "Together these used 2.6 vCPU-hours."]}}